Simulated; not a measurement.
{"formula": "InSe3", "space_group": "P1", "property": "electric field gradients and quadrupole couplings", "method": {"name": "r²SCAN+rVV10", "program": "dft", "known_error": "In our tests on 74 crystals, 83 quadrupole couplings of various elements lay typically 10% from the measured ones, and within 25% four times in five, though small ones can be far off."}, "notes": ["The gradients are for atoms at rest. Vzz is the tensor's principal value of largest size. A coupling is the size of eQVzz/h, for the isotope's tabulated quadrupole moment Q (Stone, IAEA, INDC(NDS)-0833, 2021). A site's number counts its element's sites in the structure's order.", "Spin–orbit coupling is left out, which can move the gradients at and beside In. In our tests it moved some heavy elements' by next to nothing, and Bi's in Bi₂Se₃ by over half."], "caution": "Some of these results are doubtful; see the notes after them.", "values": {"sites": {"In1": {"Vzz_1e21_V_per_m2": 11.2, "asymmetry": 0.41, "Vzz_axis": "at 68° to its shortest bond (to Se)", "isotope": "115In", "quadrupole_coupling_size_MHz": 210, "highest_NQR_line_MHz": 34.5}, "In2": {"Vzz_1e21_V_per_m2": 7.84, "asymmetry": 0.38, "Vzz_axis": "at 89° to its shortest bond (to Se)", "isotope": "115In", "quadrupole_coupling_size_MHz": 146, "highest_NQR_line_MHz": 24.1}, "Se1": {"Vzz_1e21_V_per_m2": 45.5, "asymmetry": 0.97}, "Se2": {"Vzz_1e21_V_per_m2": -53.6, "asymmetry": 0.49}, "Se3": {"Vzz_1e21_V_per_m2": -52.2, "asymmetry": 0.9}, "Se4": {"Vzz_1e21_V_per_m2": -23.1, "asymmetry": 0.32}, "Se5": {"Vzz_1e21_V_per_m2": -10.6, "asymmetry": 0.5}, "Se6": {"Vzz_1e21_V_per_m2": -36.1, "asymmetry": 0.5}}}, "structure": {"cell": {"a": 4.102, "b": 7.622, "c": 8.078, "alpha": 67.22, "beta": 84, "gamma": 81}, "sites": [["In", "1a", 0, 0, 0], ["In", "1a", 0.4339, 0.4613, 0.7293], ["Se", "1a", 0.2597, 0.8247, 0.5396], ["Se", "1a", 0.4144, 0.5359, 0.2465], ["Se", "1a", 0.4706, 0.2672, 0.5252], ["Se", "1a", 0.5559, 0.9015, 0.8641], ["Se", "1a", 0.9059, 0.3609, 0.9621], ["Se", "1a", 0.9793, 0.7258, 0.347]], "relaxed_in": "r²SCAN+rVV10", "starting_structure": "a calculated one from the Alexandria database"}, "ground_state": {"method": "r²SCAN+rVV10", "program": "dft", "energy_above_hull_meV_per_atom": 85, "magnetic_order": "none"}, "notes_on_the_results": {"notes": ["By Löwdin's projections, In1's p orbital along the axis of Vzz holds 0.48 electrons, and the two across it 0.54 each on average; In2's p orbital along the axis of Vzz holds 0.49 electrons, and the two across it 0.53 each on average. These counts move charge from anions to cations, so they compare only between sites with like neighbours, and to about 0.03 electron. In our tests an imbalance of under 0.2 electron followed the gradient poorly.", "Where the asymmetry is near 1, Vzz's sign and axis say little.", "The remaining notes are on the crystal's structure and ground state.", "Another structure of this formula, one from Alexandria in space group P1 too but with its atoms arranged differently, lies 22 meV per atom below the crystal.", "At its size, the gap in r²SCAN+rVV10 is typically 20 to 40% too narrow, by our tests, and can be under half the real one."]}, "run_times": {"this_property": ["r²SCAN+rVV10 single point with electric field gradients (8 atoms, 180 k-points): 17 s on 16 vCPUs (AMD EPYC).", "r²SCAN+rVV10 single point (8 atoms, 180 k-points): 22 s on 16 vCPUs (AMD EPYC).", "Together these used 10 vCPU-minutes."]}}